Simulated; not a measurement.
{"formula": "La3Zn2Ga9", "space_group": "Immm", "property": "relaxed structure and formation energy", "method": {"name": "r²SCAN", "program": "dft", "known_error": "On alloys and other crystals with few anions or none in our tests, it missed measured formation enthalpies by 0.05 eV per atom and volumes by 1.5% on average. Its competing phases and elements may have used any of our builds. Put on one zero, their energies agreed within 0.13 meV per atom in nine of ten, but about one magnetic run in fifty ended in another state."}, "notes": ["A learned potential took the relaxation's first steps, and DFT finished it. No distortion of lower symmetry was looked for, except any that an order of spins or orbitals brings, so the crystal may be unstable against one.", "The hull is built from a list of measured and predicted phases of these elements, in the same method. Most of those were relaxed by a learned potential and then loosely by DFT, which in a few left the potential's cell as it was.", "The states at the Fermi level are averaged over about 0.1 eV.", "A label such as La1 counts that element's sites, in the structure's order.", "The formation energy is relative to double hcp La, hcp Zn and α-Ga.", "Our list of phases has no other structure of this formula, so none was compared."], "structure": {"cell": {"a": 4.341, "b": 10.046, "c": 12.959}, "sites": [["La", "2a", 0, 0, 0], ["La", "4i", 0, 0, 0.3204], ["Zn", "4h", 0, 0.2237, 0.5], ["Ga", "2d", 0.5, 0, 0.5], ["Ga", "8l", 0, 0.272, 0.1413], ["Ga", "8l", 0, 0.3699, 0.3362]], "relaxed_in": "r²SCAN", "before_relaxation": {"source": "a calculated one from the Alexandria database", "space_group": "Immm", "cell": {"a": 4.355, "b": 10.147, "c": 13.066}, "sites": [["La", "2a", 0, 0, 0], ["La", "4i", 0, 0, 0.3198], ["Zn", "4h", 0, 0.221, 0.5], ["Ga", "2d", 0.5, 0, 0.5], ["Ga", "8l", 0, 0.2731, 0.1413], ["Ga", "8l", 0, 0.3709, 0.3361]]}}, "values": {"formation_energy_eV_per_atom": -0.554, "energy_above_hull_meV_per_atom": 61, "cohesive_energy_eV_per_atom": 3.43, "band_gap_eV": 0.0, "states_at_fermi_level_per_eV_per_atom": 0.31, "unenhanced_sommerfeld_coefficient_mJ_per_K2_per_mol_of_atoms": 0.72, "density_g_per_cm3": 6.9, "volume_Å3_per_atom": 20.18, "magnetic_order": "none", "dimensions_of_bonding": 3, "is_polar": false, "nearest_neighbours_Å": {"Zn–Ga": 2.58, "Ga–Ga": 2.61, "La–Ga": 3.18}, "neighbours": {"La1": "12 Ga (4 at 3.29 and 8 at 3.31 Å) and 4 Zn at 3.52 Å", "La2": "12 Ga at 3.18 to 3.59 Å and 2 Zn at 3.24 Å", "Zn": "8 Ga (2 at 2.58, 4 at 2.84 and 2 at 3.12 Å) and 4 La (2 at 3.24 and 2 at 3.52 Å)", "Ga1": "4 Ga at 2.93 Å, 4 Zn at 3.12 Å and 4 La at 3.18 Å [cuboctahedron]", "Ga2": "4 Ga (2 at 2.61, 1 at 2.71 and 1 at 2.93 Å), 2 Zn at 2.84 Å and 4 La (2 at 3.19, 1 at 3.29 and 1 at 3.59 Å)", "Ga3": "1 Zn at 2.58 Å, 4 Ga (3 at 2.61 and 1 at 2.71 Å) and 4 La (2 at 3.25 and 2 at 3.31 Å)"}, "lowest_mixture_of_other_formulas": [{"formula": "LaZnGa3", "space_group": "I4mm", "share_of_atoms": 0.714, "formation_energy_eV_per_atom": -0.589, "structure_is_from": "Alexandria"}, {"formula": "LaGa3", "space_group": "C2/m", "share_of_atoms": 0.286, "formation_energy_eV_per_atom": -0.682, "structure_is_by_analogy": true}], "energy_above_that_mixture_meV_per_atom": 61}, "notes_on_the_results": {"notes": ["The relaxed crystal is itself among the listed phases, one from Alexandria.", "No lower state came from starting with parallel or opposed spins."]}, "run_times": {"relaxation_and_ground_state": ["The learned potential PET-MAD, first guess at the structure, which DFT may not use (14 atoms): 15 s on 4 vCPUs (Intel Xeon).", "r²SCAN single point, 10 runs: from 12 s (14 atoms, 192 k-points, light settings) to 83 s (28 atoms, 72 k-points, spin-polarised, light settings) on 4 vCPUs (Intel Xeon), summing to 4.9 min.", "r²SCAN single point, 4 runs (spin-polarised, light settings): from 8 s (28 atoms, 72 k-points) to 19 s (28 atoms, 96 k-points) on 16 vCPUs (AMD EPYC), summing to 49 s.", "r²SCAN relaxation (14 atoms, 135 k-points, 6 steps): 4 s on one H100 GPU.", "r²SCAN relaxation (14 atoms, 324 k-points, 4 steps): 11 s on 16 vCPUs (AMD EPYC).", "r²SCAN single point with band energies (14 atoms, 160 k-points, bands at 148 k-points): 33 s on 4 vCPUs (Intel Xeon 6975P-C).", "Together these used 39 vCPU-minutes and 4 s of an H100."]}}